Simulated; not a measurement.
{"material": "amorphous InGaZnO₄", "defect": "Ni in place of Zn", "method": "These results are calculated by density functional theory, in the hybrid HSE06 unless a key names another functional. The film is modelled by 6 periodic cells, with no surface, which were chosen from 8 for a low energy and a wide gap. First the learned potential PET-MAD-S 1.6 quenched them from the melt at about 60 K/ps, with springs to keep hot anions from pairing. r²SCAN then aged each by keeping whichever of over 100 local disturbances lowered it, and r²SCAN+rVV10 relaxed it to zero stress. Plain r²SCAN then relaxed its atoms once more. Each site is a random Zn atom of a cell. The film only relaxes about the defect, and isn't melted or annealed with it, so an impurity that was there during growth may be bonded otherwise. Our plane-wave PAW DFT code relaxed each charge at fixed volume and spin, first in r²SCAN (500 eV) from distorted starts and from the neighbouring charges' structures, and then in HSE06 (450 eV) from the best of those, and at some sites also from the bond that two holes make in the cell with nothing added, at the k-point (¼, ¼, ¼), with Γ too for the band edges. Spin–orbit coupling and zero-point motion are left out. Charged cells have Kumagai and Oba's correction, and vertical levels that of Gake et al., both in our own code, with the film's dielectric constants from perturbation theory in r²SCAN, at Γ in one to three of its cells. A carrier that is trapped away from the defect gets a point charge of its own, even in a neutral cell. Where such a neutral has one pair and no spin, the defect's point charge is shifted by the dipole of the ions' moves. With a distant carrier the correction is rough, and can be off by more than the error stated below.", "known_error": "In our tests, mostly on vacancies, H and main-group guests in oxides and nitrides, a site's thermodynamic level in HSE06 moved by 0.05 eV in VASP at the same structures (root mean square), by 0.2 in a cell four times as large, and by 0.2 with 60% more starts, which moved a mean of six sites by 0.1. Most hardly moved, and a few by 1 eV or more. Those starts moved HSE06's vertical levels by 0.4 eV, and formation energies in both HSE06 and r²SCAN by 0.2, apart from two sites in Si₃N₄. Where we compared them, HSE06's gaps of such cells lay from about 1.5 eV under measured ones (SiO₂ and AlN) to about 1 over (Nb₂O₅), so whether a level near an edge is in a real film's gap isn't settled.", "check_against_measurements": "In HSE06, eleven vertical levels in amorphous oxides were 0.9 eV from measured absorption, photoemission and detrapping energies (root mean square), which misses our bar of 0.6, though an absorption also has the attraction that these leave out. The error in a change was 1.2 eV, against 2.1 for predicting none. HSE06's thermodynamic levels in two silicate glasses failed against redox potentials in melts: under 80% of pairs were in order, and changes were worse than predicting none. A melt compensates each charge and these cells don't, and the errors follow the defect's charge, by about 1 eV for each unit.", "definitions": "A level is the Fermi level at which two relaxed charges are equal in energy, whatever barrier lies between them. A vertical level keeps the atoms of its first charge, and has no attraction between electron and hole. Each method's edges are its own highest filled and lowest empty levels of the same cell with nothing added. They can be tail states, and they and the film's own traps can lie on the miscoordinated atoms that a fast quench leaves. U is the level at which a charge gains an electron less that at which it loses one. It is given only at sites where every carrier is on or beside the defect, and the spin on the Ni changes in both steps with no bond between anions made or broken, so its mean needn't be the difference of the mean levels. A carrier counts as spread if under about half of it lies in a sphere of 15 atoms' volume. So small a cell can't hold a shallow, hydrogen-like state. A state with no unpaired electron is spin-restricted. Each method has its own state of each charge, which is the lowest that it found before any correction, except that one with a spread carrier has to be 0.7 eV lower to count, and one with a carrier trapped elsewhere 0.5 eV. Charges that weren't tried can be lower, as the film itself can trap further carriers. A bond is any contact within 0.45 Å of the covalent radii's sum that no third atom bridges at over 80°. But two cations, or two anions, that have two N or O neighbours in common count as bonded only if they share a filled orbital near the gap. Formation energies have the Fermi level at the method's own valence edge, and exchange atoms with fcc Ni and hcp Zn. They leave out what the glass itself gained, where undoing the defect shows a gain. If the Ni held all the change, its formal valence would be the charge plus 2. An atom's spin or share is that in its Voronoi cell. Where a state lists contacts between the film's cations, two that have an N or O neighbour in common appear only if they share a filled orbital near the gap. A real bond can be missing from that list.", "charges_tried": ["+2", "+1", "0", "−1"], "site": "5 of 6", "place_angstrom": [1.99, 3.18, 6.99], "bonds_of_the_Zn_that_was_there_in_r2scan": "O at 1.92, O at 2.02, O at 2.03, O at 2.11, O at 2.27 Å", "the_host_cells_atoms_by_number_of_bonds_in_r2scan": {"Ga": {"4": 8, "5": 6, "6": 1}, "In": {"5": 9, "6": 6}, "O": {"3": 26, "4": 33, "5": 1}, "Zn": {"4": 9, "5": 6}}, "structure_before_relaxing_made_from_the_r2scan_host": {"lattice_angstrom": [[10.6, -0.059, 0.395], [-0.066, 11.175, 0.141], [0.393, 0.138, 10.858]], "positions_angstrom": {"Ga1": [1.38, 1.58, 4.5], "Ga2": [7.53, 7.0, 7.79], "Ga3": [9.62, 3.79, 11.62], "Ga4": [6.83, 8.03, 1.94], "Ga5": [9.24, 5.79, 5.77], "Ga6": [1.79, 3.6, 10.09], "Ga7": [7.7, 9.01, 9.91], "Ga8": [8.9, 9.95, 2.84], "Ga9": [10.63, 9.94, 10.48], "Ga10": [6.16, 10.02, 4.34], "Ga11": [10.18, 0.3, 7.82], "Ga12": [4.55, 5.73, 8.02], "Ga13": [0.6, 0.94, 1.08], "Ga14": [3.79, 7.86, 2.95], "Ga15": [2.96, 10.73, 3.1], "In16": [4.74, 8.88, 8.29], "In17": [4.04, 1.18, 6.01], "In18": [5.61, 6.95, 5.17], "In19": [6.97, 5.19, 2.85], "In20": [2.23, 6.42, 6.03], "In21": [8.05, 1.34, 9.71], "In22": [6.56, 4.03, 5.97], "In23": [4.73, 2.64, 8.94], "In24": [10.04, 5.07, 8.82], "In25": [2.7, 0.05, 8.93], "In26": [8.59, 1.82, 3.44], "In27": [10.65, 8.45, 7.77], "In28": [0.81, 7.82, 3.64], "In29": [9.82, 7.12, 0.9], "In30": [0.23, 4.5, 3.02], "O31": [0.6, 2.84, 11.37], "O32": [8.21, 6.08, 9.19], "O33": [2.21, 4.14, 2.46], "O34": [0.51, 6.43, 2.05], "O35": [2.48, 11.25, 4.87], "O36": [0.88, 3.6, 8.49], "O37": [1.32, 8.24, 10.39], "O38": [10.33, 5.34, 10.89], "O39": [8.12, 6.76, 2.06], "O40": [5.58, 7.15, 3.04], "O41": [2.74, 2.77, 5.14], "O42": [0.54, 1.57, 6.31], "O43": [2.83, 6.67, 3.99], "O44": [5.39, 4.55, 9.18], "O45": [3.86, 10.44, 7.25], "O46": [8.47, 1.33, 7.61], "O47": [1.84, 1.09, 2.49], "O48": [6.68, 8.7, 5.5], "O49": [3.15, 2.37, 10.46], "O50": [8.86, 3.96, 2.55], "O51": [7.97, 11.05, 4.67], "O52": [1.2, -0.35, -0.07], "O53": [6.78, 8.56, 8.34], "O54": [3.13, 1.77, 7.86], "O55": [9.65, 8.81, 4.06], "O56": [5.58, 0.54, 4.77], "O57": [8.51, 3.34, 10.25], "O58": [6.19, 5.92, 7.02], "O59": [2.16, 9.14, 2.52], "O60": [5.65, 2.38, 6.96], "O61": [4.06, 10.01, 10.06], "O62": [4.07, 7.58, 6.56], "O63": [4.29, 9.35, 4.07], "O64": [10.51, 2.56, 4.36], "O65": [3.48, 7.29, 1.2], "O66": [7.12, 10.67, 10.28], "O67": [7.86, 2.65, 5.19], "O68": [10.95, 5.73, 5.14], "O69": [5.98, 4.92, 0.96], "O70": [9.68, 0.44, 2.34], "O71": [9.35, 9.18, 1.2], "O72": [4.34, 11.2, 1.99], "O73": [1.4, 8.38, 5.66], "O74": [4.21, 7.08, 9.25], "O75": [0.95, 6.62, 7.83], "O76": [9.0, 7.33, 6.73], "O77": [7.11, 1.85, 1.99], "O78": [5.32, 4.84, 4.45], "O79": [6.61, 8.07, 11.09], "O80": [1.01, 10.21, 8.31], "O81": [9.51, 10.02, 7.08], "O82": [9.87, 11.61, 9.85], "O83": [7.02, 9.69, 2.68], "O84": [9.47, 8.56, 9.65], "O85": [2.6, 5.19, 10.42], "O86": [4.55, 2.83, 2.53], "O87": [6.02, 1.85, 10.33], "O88": [9.13, 4.42, 7.02], "O89": [7.72, 5.6, 4.8], "O90": [3.25, 4.88, 7.04], "Zn91": [2.38, 8.95, 0.52], "Zn92": [7.26, 0.97, 6.08], "Zn93": [7.14, 4.77, 10.0], "Zn94": [3.66, 4.05, 3.83], "Zn95": [3.07, 9.4, 5.75], "Zn96": [8.57, 9.28, 5.63], "Zn97": [5.28, 6.62, 10.97], "Zn98": [5.12, -0.26, 0.12], "Zn99": [5.55, 1.21, 2.92], "Zn100": [2.28, 5.76, 1.36], "Zn101": [5.82, 2.95, 1.01], "Zn102": [2.97, 2.49, 1.53], "Zn103": [9.54, 2.65, 6.36], "Zn104": [2.14, 6.77, 9.43], "Ni105": [1.99, 3.18, 6.99]}}, "gap_in_hse06_ev": 2.5, "gap_in_r2scan_ev": 1.34, "levels": [{"charges": "+2/+1", "above_valence_edge_in_hse06_ev": 1.0, "below_conduction_edge_in_hse06_ev": 1.5, "above_valence_edge_in_r2scan_ev": -0.03, "notes_on_hse06": ["Here a carrier lies mainly on the film's atoms beyond the defect's first neighbours at charge +2, in a trap that the film has anyway or that the defect made."]}, {"charges": "+1/0", "above_valence_edge_in_hse06_ev": 0.64, "below_conduction_edge_in_hse06_ev": 1.87, "above_valence_edge_in_r2scan_ev": 0.35}, {"charges": "0/−1", "above_valence_edge_in_hse06_ev": null, "below_conduction_edge_in_hse06_ev": null, "notes_on_hse06": ["Here there is no value, as a carrier is spread over the cell at charge −1."]}, {"charges": "+2/0", "above_valence_edge_in_hse06_ev": 0.82, "below_conduction_edge_in_hse06_ev": 1.68, "above_valence_edge_in_r2scan_ev": 0.16, "notes_on_hse06": ["Here a carrier lies mainly on the film's atoms beyond the defect's first neighbours at charge +2, in a trap that the film has anyway or that the defect made."]}], "vertical_levels": [{"from_charge": "+1", "to_charge": "0", "above_valence_edge_in_hse06_ev": 1.86, "below_conduction_edge_in_hse06_ev": 0.65}], "states_in_hse06": [{"charge": "+2", "unpaired_electrons": 2, "carriers": "some trapped elsewhere in the film", "lowest_of_the_charges_tried_at_fermi_levels": "below 0.82 eV", "formation_energy_in_r2scan_ev": 0.75, "correction_included_in_hse06_ev": 0.54, "bonds_of_the_added_Ni": "O at 1.94, O at 2.00, O at 2.05, O at 2.10, O at 2.22 Å", "new_bonds_between_anions": ["O51–O56 at 1.45 Å"], "atoms_with_most_spin": [{"atom": "Ni105", "spin": 1.76}], "trapped_pairs": [{"what": "two holes, in a new bond", "mainly_on": [{"atom": "O51", "from_the_added_atom_angstrom": 5.8, "bonds": "O at 1.45, Ga at 1.89, Zn at 1.96 Å"}, {"atom": "O56", "from_the_added_atom_angstrom": 4.9, "bonds": "O at 1.45, Zn at 1.98, In at 2.13 Å"}]}], "other_minima": [{"uncorrected_energy_over_this_in_hse06_ev": 0.41, "unpaired_electrons": 2}, {"uncorrected_energy_over_this_in_hse06_ev": 0.68, "unpaired_electrons": 4}, {"uncorrected_energy_over_this_in_hse06_ev": 0.8, "unpaired_electrons": 4}, {"uncorrected_energy_over_this_in_hse06_ev": 1.82, "unpaired_electrons": 0, "carriers": "on or beside the defect"}], "unpaired_electrons_tried_in_either_method": [0, 2, 4], "starts": {"HSE06": 6, "r²SCAN": 23}, "largest_force_ev_per_angstrom": 0.017, "relaxed_positions_of_atoms_that_moved_over_0.15_angstrom": {"Ga2": [7.41, 6.92, 7.68], "Ga10": [5.99, 9.52, 4.36], "In18": [5.22, 6.73, 5.17], "In19": [7.04, 5.33, 2.85], "In21": [8.11, 1.33, 9.91], "In22": [6.65, 3.92, 5.87], "In26": [8.67, 2.11, 3.37], "In28": [0.68, 7.92, 3.67], "O39": [8.18, 6.91, 2.16], "O40": [5.61, 7.33, 3.06], "O43": [3.21, 6.56, 4.2], "O46": [8.58, 1.42, 7.81], "O48": [6.68, 8.29, 5.48], "O51": [6.34, 11.08, 5.37], "O55": [9.58, 8.98, 4.15], "O56": [5.52, 0.84, 4.57], "O58": [6.08, 5.79, 6.95], "O62": [3.94, 7.66, 6.65], "O67": [7.93, 2.37, 5.26], "O70": [9.7, 0.47, 2.56], "O72": [4.35, 10.92, 1.94], "O77": [7.24, 1.83, 1.91], "O78": [5.45, 4.73, 4.33], "O83": [7.07, 9.77, 2.85], "O86": [4.58, 2.64, 2.46], "O89": [7.9, 5.3, 4.77], "Zn92": [7.21, 1.04, 6.6], "Zn94": [3.76, 3.92, 3.77], "Zn96": [8.48, 8.99, 5.75], "Zn99": [5.66, 0.98, 2.59]}}, {"charge": "+1", "unpaired_electrons": 1, "carriers": "on or beside the defect", "formation_energy_in_r2scan_ev": 0.72, "correction_included_in_hse06_ev": 0.16, "bonds_of_the_added_Ni": "O at 1.84, O at 1.91, O at 1.93, O at 1.95, O at 2.01 Å", "atoms_with_most_spin": [{"atom": "Ni105", "spin": 0.99}], "other_minima": [{"uncorrected_energy_over_this_in_hse06_ev": -0.11, "unpaired_electrons": 1, "carriers": "some trapped elsewhere in the film"}, {"uncorrected_energy_over_this_in_hse06_ev": -0.11, "unpaired_electrons": 3, "carriers": "some trapped elsewhere in the film"}, {"uncorrected_energy_over_this_in_hse06_ev": 1.76, "unpaired_electrons": 1, "carriers": "some spread over the cell"}, {"uncorrected_energy_over_this_in_hse06_ev": 1.78, "unpaired_electrons": 3, "carriers": "some away from the defect"}], "unpaired_electrons_tried_in_either_method": [1, 3], "starts": {"HSE06": 6, "r²SCAN": 17}, "largest_force_ev_per_angstrom": 0.012, "relaxed_positions_of_atoms_that_moved_over_0.15_angstrom": {"O42": [0.71, 1.79, 6.46], "O62": [4.1, 7.3, 6.62], "O81": [9.74, 10.15, 6.93], "O90": [3.1, 4.74, 7.05]}}, {"charge": "0", "unpaired_electrons": 2, "carriers": "on or beside the defect", "lowest_of_the_charges_tried_at_fermi_levels": "above 0.82 eV", "formation_energy_in_r2scan_ev": 1.07, "bonds_of_the_added_Ni": "O at 1.94, O at 2.01, O at 2.04, O at 2.11, O at 2.15 Å", "atoms_with_most_spin": [{"atom": "Ni105", "spin": 1.76}], "unpaired_electrons_tried_in_either_method": [0, 2], "starts": {"HSE06": 1, "r²SCAN": 10}, "largest_force_ev_per_angstrom": 0.046}, {"charge": "−1", "unpaired_electrons": 1, "carriers": "some spread over the cell", "bonds_of_the_added_Ni": "O at 1.94, O at 2.01, O at 2.04, O at 2.11, O at 2.15 Å", "atoms_with_most_spin": [{"atom": "Ni105", "spin": 1.73}], "other_minima": [{"uncorrected_energy_over_this_in_hse06_ev": 0.03, "unpaired_electrons": 3}], "unpaired_electrons_tried_in_either_method": [1, 3], "starts": {"HSE06": 4, "r²SCAN": 12}, "largest_force_ev_per_angstrom": 0.034}]}